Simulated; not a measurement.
{"formula": "MgSnN2", "space_group": "I-42d", "property": "point defect", "of": {"defect": "Sn on N's site"}, "method": {"name": "HSE06 supercell at one k-point, with the atoms held where r²SCAN left them after a search in PBEsol, and corrected for its size", "program": "VASP 6.6.1, with our DFT code for the band gap and the permittivities, and pydefect 0.10.1 for the correction"}, "notes": ["Charges from +3 to −1 were calculated, in a supercell of 64 atoms whose images lie 9.7 Å apart. There, at one mean-value k-point, away from Γ, VASP relaxed 16 defect structures with PBEsol, and then, with r²SCAN, the best at each charge that the defect held. A relaxation stops, often at its first step in the second functional, once it is predicted to gain under 4 meV more in the first or 8 meV in the second, and that gain is counted. One that runs out of steps may have up to 50 meV left. The size correction (after Kumagai and Oba) uses a static permittivity of 9.3 to 10.2 by axis.", "Only the nearest neighbours are listed, so longer bonds may be left out.", "The remaining notes are on the crystal's structure and ground state.", "The gap in r²SCAN is typically 20 to 30% too narrow, by our tests."], "caution": "Some of these results are doubtful; see the notes after them.", "values": {"host_band_gap_eV": 2.18, "stable_charges": null, "transition_levels": [{"charges": "+3/+1", "above_valence_band_eV": null, "below_conduction_band_eV": null}, {"charges": "+1/0", "above_valence_band_eV": null, "below_conduction_band_eV": null}]}, "structure": {"cell": {"a": 4.83, "c": 9.564}, "sites": [["Mg", "4a", 0, 0, 0], ["Sn", "4b", 0, 0, 0.5], ["N", "8d", 0.254, 0.25, 0.125]], "relaxed_in": "r²SCAN", "starting_structure": "a calculated one from the Open Quantum Materials Database"}, "ground_state": {"method": "r²SCAN", "program": "our DFT code", "energy_above_hull_meV_per_atom": 21, "magnetic_order": "none"}, "notes_on_the_results": {"notes": ["VASP then ran HSE06 on five of the defect's structures and on the perfect cell, with the atoms held. Those are the states that were stable in r²SCAN or might become so, and the hybrid hasn't tested any other charge. The valence-band top is the perfect cell's highest level, moved by r²SCAN's step from its k-point to the true top, and the gap of 2.2 eV is HSE06's by our DFT code. These values leave out spin–orbit coupling, which hardly changes the ground state's gap.", "The study in r²SCAN has these doubts. A separate search, for the crystal's doping limits, found this defect lower, with a formation energy at the valence-band top of 0.83 eV at a charge of +5 and −0.54 eV at +4. So which charges are stable isn't settled, nor is any level or energy that this undercuts. The hybrid ran only on its structures, so a level beside a charge of +5, +4, +3 and +1 isn't settled here either.", "As the Fermi level rises through the gap, the defect's charge seems to go from +3 to +1, then 0. (+3/+1) isn't settled, and came out 1.21 eV above the valence-band top and 0.96 eV below the conduction-band bottom. It takes more than one electron at once, but there the charge +2 lies 0.04 eV higher, so near that a negative U isn't shown. (+1/0) isn't settled, and came out 1.56 eV above the valence-band top and 0.62 eV below the conduction-band bottom. No negative state was found to be stable in the gap (though the crossing (0/−1) lies only 0.39 eV inside the conduction band).", "Counting from the valence-band top, the study from r²SCAN's energies, in the same gap, has (+3/+1) at 1.22 eV; (+1/0) at 1.61 eV. Not all of that study's levels are settled.", "At a charge of 0, with one unpaired electron and 55% of the atoms' spin on one Sn, it has 2 Mg at 2.55 Å and 2 Sn at 2.57 to 2.63 Å, where N had 2 Sn at 2.07 Å and 2 Mg at 2.10 Å, and lies 0.5 Å off the site, and 2 Mg atoms have moved 0.7 Å away from the defect's site. At a charge of +1, it has 2 Mg at 2.59 to 2.65 Å, 2 Sn at 2.63 Å and 1 N at 3.15 Å, where N had 2 Sn at 2.07 Å and 2 Mg at 2.10 Å, and lies 0.5 Å off the site, and 2 Mg atoms have moved 0.7 to 0.9 Å away from the defect's site. At a charge of +3, it has 3 N at 2.20 to 2.26 Å and 2 Mg at 2.62 to 2.67 Å, where N had 2 Sn at 2.07 Å and 2 Mg at 2.10 Å (of which 2 Sn are now 2.79 to 3.60 Å away), and lies 1.5 Å off the site, and one Mg atom has moved 0.9 Å away from the defect's site.", "Not every starting structure settled in the search for a distortion that traps an electron at a charge of +1, so a lower state at a charge of 0 may have been missed.", "In r²SCAN another spin lay about as low at a charge of +1. The hybrid wasn't run with that spin, so such a charge may be more stable than it seems here.", "The remaining notes are on the crystal's structure and ground state.", "The crystal lies 21 meV per atom above another structure of this formula, one from the Materials Project in space group Pna2_1."], "on_the_method": {"known_error": "This sort of defect wasn't checked systematically, but donors' levels deeper than 0.1 eV were 0.3 eV from measured ones on average, and anion vacancies' 0.5 eV."}}, "run_times": {"this_property": ["Our DFT code, HSE06 single point (8 atoms, 147 k-points): 7.6 min on 16 vCPUs (AMD EPYC).", "Our DFT code, r²SCAN single point with band energies (8 atoms, 6×6×6 k-mesh, bands at 4 k-points): 8 s on 4 vCPUs (AMD EPYC).", "Our DFT code, r²SCAN DFPT Γ-point phonons, permittivity and Born charges with their ground state (8 atoms, 200 k-points, further k-points of its own for the field's response): 28 s on 16 vCPUs (AMD EPYC).", "pydefect, finite-size charge corrections, 22 runs: 2 to 3 s each on 4 vCPUs, summing to 50 s.", "Its runs, timed or not, include those on the perfect crystal, and the semilocal search for the defect's structures."]}}